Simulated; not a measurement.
{"formula": "Sr6Sc2Al4O15", "space_group": "C2", "property": "point defect", "of": {"defect": "Si on Al's site", "site": ["Al", "4c", 0.0153, 0.5007, 0.2283]}, "method": {"name": "HSE06 supercell at one k-point, with the atoms held where r²SCAN left them after a search in PBEsol, and corrected for its size", "program": "VASP 6.6.1, with our DFT code for the band gap and the permittivities, and pydefect 0.10.1 for the correction"}, "notes": ["Only the nearest neighbours are listed, so longer bonds may be left out.", "The remaining notes are on the crystal's structure and ground state.", "The gap in r²SCAN is typically 20 to 30% too narrow, by our tests."], "caution": "Some of these results are doubtful; see the notes after them.", "values": {"host_band_gap_eV": 5.78, "stable_charges": null, "transition_levels": [{"charges": "+1/-1", "above_valence_band_eV": null, "below_conduction_band_eV": null}, {"charges": "-1/-3", "above_valence_band_eV": null, "below_conduction_band_eV": null}]}, "structure": {"cell": {"a": 17.215, "b": 5.626, "c": 7.559, "beta": 91.33}, "sites": [["Sr", "2a", 0, 0, 0], ["Sr", "2b", 0, 0.9401, 0.5], ["Sr", "4c", 0.1621, 0.5464, 0.9722], ["Sr", "4c", 0.1736, 0.5268, 0.4983], ["Sc", "4c", 0.1583, 0.0263, 0.2489], ["Al", "4c", 0.0153, 0.5007, 0.2283], ["Al", "4c", 0.1923, 0.0352, 0.7552], ["O", "2a", 0, 0.4846, 0], ["O", "4c", 0.0549, 0.2225, 0.2779], ["O", "4c", 0.0707, 0.6064, 0.6894], ["O", "4c", 0.0874, 0.7222, 0.2537], ["O", "4c", 0.1401, 0.03, 0.9535], ["O", "4c", 0.1616, 0.0296, 0.5303], ["O", "4c", 0.2383, 0.3012, 0.2278], ["O", "4c", 0.2472, 0.3006, 0.7664]], "relaxed_in": "r²SCAN", "starting_structure": "a guess, made by putting other elements into another crystal's structure, and relaxing or resizing it with learned potentials"}, "ground_state": {"method": "r²SCAN", "program": "our DFT code", "energy_above_hull_meV_per_atom": 0, "magnetic_order": "none"}, "notes_on_the_results": {"notes": ["Charges from +1 to −3 were calculated, in a supercell of 108 atoms whose images lie 11.7 Å apart. There, at one mean-value k-point, away from Γ, VASP relaxed 21 defect structures with PBEsol, and then, with r²SCAN, the best at each charge that the defect held. A relaxation stops, often at its first step in the second functional, once it is predicted to gain under 4 meV more in the first or 8 meV in the second, and that gain is counted. One that runs out of steps may have up to 50 meV left. The size correction (after Kumagai and Oba) uses a static permittivity of 13.2 to 18.2 by axis. Of two sites it is on the one that is lowest at a charge of +1, by 0.26 eV in PBEsol. Its other charges were started only there, and on another site its levels may differ.", "VASP then ran HSE06 on four of the defect's structures and on the perfect cell, with the atoms held. Those are the states that were stable in r²SCAN or might become so, and the hybrid hasn't tested any other charge. The valence-band top is the perfect cell's highest level, moved by r²SCAN's step from its k-point to the true top, and the gap of 5.8 eV is HSE06's by our DFT code.", "The study in r²SCAN has these doubts. At a charge of −1, but for the move of the conduction-band bottom to HSE06's, electrons are bound hardly more deeply than in the perfect crystal, if at all, and may lie on the host. So that charge isn't counted. At a charge of −3, but for the move of the conduction-band bottom to HSE06's, electrons are bound hardly more deeply than in the perfect crystal, if at all, and may lie on the host. So that charge isn't counted. Whether a charge more negative than 0 is stable isn't known, since that turns on an energy that this method can't give. The hybrid ran only on its structures, so a level beside a charge of −1 and −3 isn't settled here either.", "As the Fermi level rises through the gap, the defect's charge seems to go from +1 to −1, then −3. (+1/−1) isn't settled: at a charge of 0, the search for a trapped electron found only one that has at most a quarter of its orbital on any one atom, and whose depth this method can't give. Whatever that state's energy, the charges +1 and −1 cross 5.14 eV above the valence-band top and 0.63 eV below the conduction-band bottom, so the donor level is at least that deep. The charge of −1 may not be stable at all, since the state at a charge of 0 may lie lower. (−1/−3) isn't settled, and came out 5.51 eV above the valence-band top and 0.27 eV below the conduction-band bottom. It takes more than one electron at once (negative U), and there the charge −2 lies 0.18 eV higher.", "Counting from the valence-band top, the study from r²SCAN's energies, in the same gap, has (+1/−1) unsettled at 5.07 eV; (−1/−3) at 5.50 eV. Not all of that study's levels are settled.", "At a charge of +1, it has 4 O at 1.61 to 1.64 Å, where Al had 4 O at 1.73 to 1.77 Å. At a charge of −1, it has 3 O at 1.69 to 1.73 Å, where Al had 4 O at 1.73 to 1.77 Å (of which 1 O is now 2.67 Å away), and one O atom has moved 1.3 Å away from the defect's site. At a charge of −3, it has 3 O at 1.68 to 1.72 Å, where Al had 4 O at 1.73 to 1.77 Å (of which 1 O is now 2.71 Å away), and 2 O atoms have moved 1.3 to 1.4 Å off their sites.", "That near the conduction-band bottom, and at so high a charge, (−1/−3) may not lie in the gap at all, given the error of the correction for the cell's size.", "HSE06 often makes so wide a gap too narrow, by a few tenths of an eV or, in the widest, by over 2 eV, so levels may lie further from one edge or both than is given, and one just inside the true gap may be missed."], "on_the_method": {"known_error": "Twenty donors' levels were 0.13 eV from measured ones on average, but the eight deeper than 0.1 eV were 0.3 off and the worst 1.2."}}, "run_times": {"this_property": ["Our DFT code, r²SCAN single point (27 atoms, 24 k-points): 25 s on 4 vCPUs (Intel Xeon).", "Our DFT code, HSE06 single point with band energies (27 atoms, 15 k-points, bands at 2 k-points): 97 s on 16 vCPUs (Intel Xeon).", "Our DFT code, r²SCAN single point with band energies (27 atoms, 50 k-points, bands at 4 k-points): 13 s on 16 vCPUs (Intel Xeon).", "Our DFT code, r²SCAN DFPT Γ-point phonons, permittivity and Born charges with their ground state (27 atoms, 24 k-points, further k-points of its own for the field's response): 82 s on 16 vCPUs (Intel Xeon).", "pydefect, finite-size charge corrections, 33 runs: 2 to 5 s each on 4 vCPUs, summing to 84 s.", "Its runs, timed or not, include those on the perfect crystal, and the semilocal search for the defect's structures."]}}